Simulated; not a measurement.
{"material": "amorphous Al₅₀La₃₀Y₁₃Ti₇ oxide", "family": "amorphous high-κ oxides", "design": {"base": "Al", "second": "Ti", "second_percent": 7, "third": "La", "third_percent": 30, "fourth": "Y", "fourth_percent": 13, "nitrogen": 0}, "nominal_atomic_percent": {"Al": 19.72, "La": 11.83, "O": 60.55, "Ti": 2.76, "Y": 5.13}, "method": "One cell of this glass, which learned potentials quenched from the melt and DFT then relaxed. One cell's values scatter about the glass's. Springs kept the hot anions from pairing. So fast a quench leaves more disorder than a real glass has, and the composition may really crystallise or unmix. VASP then calculated the cells in r²SCAN+rVV10 at one k-point, without spin. A cell counts as relaxed if no force is over 0.15 eV/Å. A learned potential proposes how the ions follow a strain or a field, and directions in which it slides are pinned. That can leave one cell's modulus a fifth too high. The moduli are Voigt's averages, an upper bound. Neighbours are counted within 1.32 times the cation's usual distance to its three nearest anions, and their means are over the cations. The mean bond length averages each kind of bond's median. The formation energy is from the elements' crystals and molecules, whose runs had their own cutoff and k-meshes, with no correction. The electrons' responses are plain r²SCAN's. The spectrum is of independent electrons on a finer mesh, with the empty bands raised by HSE06's shift. Tauc's line is fitted where α is 30,000 to 200,000 per cm, and no gap is given where it ends well below the cells' lowest transitions. The index is at 633 nm, from ε∞ in a finite field, with that spectrum's dispersion.", "check_against_measurements": {"summary": "Against measurements on dense films and bulk glasses of oxides and oxynitrides, this method's mean error, and its root-mean-square error in a change, were: density 1% low and 5% (45 cases); Young's modulus 18% low and 21% (29 cases); index 1% high and 3% (34 cases); dielectric constant κ 3% low and 37% (76 cases); Tauc gap 13% low and 23% (31 cases, and 1 with no value). Over amorphous materials of all sorts, they were 1% high and 2% for 50 bond lengths, and 1% high and 13% for 53 coordination numbers. No formation energy or thermal conductivity was compared.", "properties": {"density": {"bar": "met", "least_change_taken_as_resolved": "12%"}, "Young's modulus": {"bar": "missed, with an error in a change of 21% (23% among films), against a bar of 11% and 64% for predicting no change", "least_change_taken_as_resolved": "26%"}, "refractive index": {"bar": "missed, with an error in a change of 4.1% among films, against a bar of 3.5% and 19% for predicting no change", "least_change_taken_as_resolved": "7%"}, "dielectric constant κ": {"bar": "missed, with an error in a change of 37% (45% among films), against a bar of 15% and 90% for predicting no change", "least_change_taken_as_resolved": "57%"}, "Tauc gap": {"bar": "missed, with an error in a change of 23%, against a bar of 9% and 39% for predicting no change", "least_change_taken_as_resolved": "26%"}, "mean bond length": {"bar": "missed, with an error in a change of 2.7% among films, against a bar of 2% and 22% for predicting no change", "least_change_taken_as_resolved": "4%"}, "mean coordination number": {"bar": "missed, with an error in a change of 13% (15% among films), against a bar of 10% and 69% for predicting no change", "least_change_taken_as_resolved": "17%"}}}, "known_limit": "In the comparison with measurements, five of nine films with much La or Zr had a calculated κ of 1.6 to 1.8 times the measured one, though two of LaLuO₃ had a third too little. So a rise in κ that comes from adding either may not be real.", "atoms_in_the_cell": {"Al": 20, "La": 11, "O": 60, "Ti": 3, "Y": 5}, "density_g_per_cm3": 4.513, "youngs_modulus_gpa": 94.902, "mean_coordination": 5.462, "mean_bond_length_angstrom": 2.152, "formation_energy_ev_per_atom": -3.484, "static_dielectric_constant": 17.153, "refractive_index": 1.876, "tauc_gap_ev": 4.652, "bulk_modulus_gpa": 93.31, "shear_modulus_gpa": 35.664, "electronic_dielectric_constant": 3.433, "hse06_gap_between_levels_at_gamma_ev": 4.721, "failures": [], "structure_from_the_learned_potential": {"cubic_cell_side_angstrom": 11.002, "positions_angstrom": {"Al": [[1.516, 9.567, 3.697], [3.199, 3.375, 4.832], [4.275, 4.547, 8.592], [9.849, 5.061, 5.487], [8.687, 6.414, 10.619], [10.118, 3.774, 10.443], [9.813, 10.628, 3.016], [7.269, 5.542, 7.356], [2.696, 7.748, 1.462], [10.942, 10.019, 6.056], [1.521, 1.847, 0.059], [4.588, 8.399, 3.56], [5.827, 4.735, 10.812], [10.098, 1.234, 0.939], [4.552, 6.153, 5.383], [7.73, 2.182, 10.011], [2.416, 0.629, 5.784], [9.008, 2.863, 7.381], [5.197, 10.338, 5.275], [1.309, 7.114, 5.881]], "La": [[3.273, 8.92, 7.375], [6.853, 10.196, 1.515], [7.536, 2.989, 2.363], [10.672, 9.167, 0.129], [3.4, 4.667, 1.843], [7.517, 7.951, 5.131], [0.202, 2.546, 4.201], [1.686, 6.301, 9.706], [10.164, 6.173, 2.492], [4.494, 1.452, 9.961], [5.766, 2.534, 6.203]], "O": [[10.017, 1.408, 2.687], [9.188, 10.599, 1.256], [8.623, 2.077, 0.485], [9.206, 4.902, 0.45], [0.205, 6.084, 5.04], [6.324, 8.478, 3.043], [2.808, 8.612, 3.008], [4.427, 2.3, 4.189], [2.661, 4.944, 8.084], [0.329, 4.445, 9.379], [4.258, 7.608, 9.112], [0.084, 9.421, 2.72], [8.763, 1.156, 6.999], [5.775, 5.473, 8.494], [0.559, 0.395, 0.324], [1.703, 6.297, 1.426], [9.662, 4.233, 3.896], [8.82, 6.13, 6.428], [6.092, 1.378, 1.874], [0.966, 7.516, 7.603], [2.134, 1.949, 9.444], [2.954, 2.237, 1.023], [4.616, 6.531, 3.636], [10.424, 6.996, 10.059], [4.024, 0.153, 6.271], [9.388, 9.287, 6.479], [8.183, 6.437, 3.513], [0.111, 2.819, 0.546], [6.747, 6.24, 10.831], [1.305, 10.802, 6.856], [10.378, 3.592, 6.496], [4.262, 4.427, 5.678], [9.421, 9.452, 9.231], [6.797, 8.36, 7.819], [6.216, 6.206, 6.026], [8.118, 6.361, 8.863], [4.397, 7.536, 1.138], [3.026, 6.902, 5.941], [2.095, 3.842, 3.586], [4.084, 4.692, 10.412], [8.725, 7.521, 1.048], [6.409, 3.207, 10.34], [4.846, 10.319, 3.584], [2.251, 8.582, 10.964], [4.42, 10.522, 0.746], [1.018, 8.794, 5.22], [2.15, 2.378, 5.9], [2.087, 0.217, 4.065], [8.253, 10.238, 3.773], [4.55, 2.875, 8.096], [6.74, 10.772, 5.997], [10.323, 0.203, 4.864], [7.568, 3.799, 7.047], [5.8, 4.564, 1.64], [4.909, 8.613, 5.414], [9.144, 2.892, 9.147], [7.716, 1.977, 4.579], [6.905, 0.762, 9.46], [3.945, 10.252, 9.167], [6.144, 8.834, 10.447]], "Ti": [[6.139, 7.395, 9.218], [8.341, 0.471, 5.22], [4.209, 9.11, 10.598]], "Y": [[6.557, 6.671, 2.002], [7.814, 10.318, 8.164], [1.415, 3.242, 7.928], [3.982, 0.95, 2.528], [9.759, 7.611, 8.018]]}}, "structure_relaxed_by_dft": {"cubic_cell_side_angstrom": 10.998, "positions_angstrom": {"Al": [[1.519, 9.537, 3.706], [3.222, 3.34, 4.832], [4.269, 4.547, 8.575], [9.856, 5.069, 5.483], [8.686, 6.409, 10.614], [10.134, 3.798, 10.406], [9.825, 10.58, 3.019], [7.264, 5.533, 7.383], [2.698, 7.736, 1.477], [10.938, 10.012, 6.061], [1.495, 1.831, 0.044], [4.594, 8.404, 3.582], [5.819, 4.781, 10.754], [10.07, 1.192, 0.924], [4.56, 6.129, 5.395], [7.708, 2.192, 9.983], [2.397, 0.629, 5.785], [9.017, 2.866, 7.379], [5.193, 10.371, 5.256], [1.344, 7.117, 5.905]], "La": [[3.304, 8.946, 7.376], [6.835, 10.228, 1.541], [7.484, 3.004, 2.292], [10.677, 9.144, 0.114], [3.405, 4.657, 1.819], [7.499, 7.954, 5.16], [0.196, 2.542, 4.186], [1.729, 6.311, 9.692], [10.172, 6.216, 2.495], [4.479, 1.461, 9.991], [5.777, 2.462, 6.244]], "O": [[10.051, 1.361, 2.674], [9.197, 10.539, 1.27], [8.541, 1.935, 0.479], [9.173, 4.871, 0.429], [0.224, 6.099, 5.077], [6.32, 8.491, 3.036], [2.823, 8.595, 3.023], [4.444, 2.229, 4.243], [2.672, 4.963, 8.042], [0.366, 4.45, 9.367], [4.251, 7.613, 9.129], [0.08, 9.335, 2.736], [8.801, 1.164, 6.962], [5.784, 5.453, 8.559], [0.557, 0.366, 0.328], [1.698, 6.286, 1.426], [9.703, 4.261, 3.878], [8.813, 6.119, 6.44], [6.017, 1.402, 1.85], [1.01, 7.542, 7.625], [2.125, 1.94, 9.433], [2.928, 2.237, 1.009], [4.651, 6.541, 3.656], [10.428, 6.967, 10.06], [4.008, 0.151, 6.273], [9.391, 9.26, 6.483], [8.185, 6.458, 3.531], [0.055, 2.778, 0.506], [6.755, 6.272, 10.831], [1.284, 10.816, 6.867], [10.376, 3.602, 6.491], [4.281, 4.405, 5.666], [9.407, 9.427, 9.232], [6.765, 8.408, 7.828], [6.199, 6.218, 6.085], [8.108, 6.394, 8.863], [4.384, 7.507, 1.112], [3.061, 6.919, 5.944], [2.137, 3.772, 3.552], [4.057, 4.695, 10.395], [8.748, 7.507, 1.047], [6.415, 3.228, 10.377], [4.844, 10.322, 3.567], [2.247, 8.586, 10.984], [4.379, 10.518, 0.771], [1.044, 8.794, 5.246], [2.139, 2.375, 5.888], [2.076, 0.2, 4.063], [8.235, 10.25, 3.761], [4.529, 2.872, 8.102], [6.722, 10.847, 5.98], [10.324, 0.163, 4.838], [7.556, 3.785, 7.082], [5.782, 4.595, 1.612], [4.932, 8.646, 5.42], [9.147, 2.893, 9.152], [7.727, 2.02, 4.541], [6.856, 0.837, 9.311], [3.932, 10.255, 9.193], [6.139, 8.857, 10.479]], "Ti": [[6.135, 7.44, 9.237], [8.339, 0.507, 5.183], [4.187, 9.115, 10.617]], "Y": [[6.569, 6.685, 2.008], [7.837, 10.329, 8.132], [1.439, 3.239, 7.908], [3.929, 0.949, 2.539], [9.782, 7.594, 8.011]]}}, "run_times": ["melt and quench on the learned potential PET-MAD-S 1.6 (with VASP's single points, to correct its pressure), 6 runs (96 to 99 atoms): 6,142 to 7,224 s each on 4 vCPUs (AMD EPYC).", "r²SCAN+rVV10 relaxation in VASP, 6 runs (96 to 99 atoms): 430 to 1,306 s each on 16 vCPUs (AMD EPYC).", "r²SCAN response to a field in VASP, 4 runs (96 to 99 atoms): 1,350 to 2,498 s each on 16 vCPUs (AMD EPYC, Intel Xeon).", "r²SCAN+rVV10 force constants in VASP, 4 runs (96 to 99 atoms): 600 to 969 s each on 16 vCPUs (AMD EPYC).", "r²SCAN+rVV10 elastic constants in VASP, 6 runs (96 to 99 atoms): 941 to 1,394 s each on 16 vCPUs (AMD EPYC, Intel Xeon).", "HSE06 levels in VASP, 4 runs (96 to 99 atoms): 126 to 350 s each on 16 vCPUs (AMD EPYC, Intel Xeon).", "r²SCAN optical spectrum in VASP, 4 runs (96 to 99 atoms): 718 to 1,206 s each on 16 vCPUs (AMD EPYC, Intel Xeon).", "r²SCAN response to a field in VASP (again, by damped steps, as the Born charges had missed their sum rule) (96 atoms): 2,529 s on 16 vCPUs (AMD EPYC)."]}